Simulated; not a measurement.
{"formula": "CuScHfSe4", "space_group": "Imma", "property": "point defect", "of": {"defect": "Hf vacancy"}, "method": {"name": "r²SCAN supercell at one k-point, searched from several starting structures in PBEsol, corrected for its size, and set against HSE06's band edges", "program": "VASP 6.6.1, with our DFT code for the band edges and the permittivity, and pydefect 0.10.1 for the correction", "known_error": "This sort of defect wasn't checked systematically, but donors' levels deeper than 0.1 eV were 0.4 eV from measured ones on average, and anion vacancies' 0.6 eV; formation energies were 0.5 eV off for Schottky and Frenkel pairs, nearly all in halides, and a like calculation of neutral oxygen vacancies was 0.8 eV off; those tests had no host whose gap r²SCAN closes."}, "notes": ["Charges from +2 to −4 were calculated, in a supercell of 56 atoms whose images lie 10.9 Å apart. There, at one mean-value k-point, away from Γ, VASP relaxed 23 defect structures with PBEsol, and then, with r²SCAN, the best at each charge that the defect held. A relaxation stops, often at its first step in the second functional, once it is predicted to gain under 4 meV more in the first or 8 meV in the second, and that gain is counted. One that runs out of steps may have up to 50 meV left. The size correction (after Kumagai and Oba) uses a static permittivity of 19 to 32 by axis, from our DFT code's perturbation theory with r²SCAN. That functional gives this crystal next to no gap, so the permittivity is a rough one, from a coarse k-mesh that avoids the points of high symmetry.", "The values leave out spin–orbit coupling.", "The remaining notes are on the crystal's structure and ground state.", "r²SCAN puts Cu's and Ag's filled d levels too high, so such a compound's gap is typically 0.6 to 1.1 eV too narrow, and can close."], "caution": "Some of these results are doubtful; see the notes after them.", "values": {"host_band_gap_eV": 0.59, "stable_charges": null, "transition_levels": [{"charges": "-2/-4", "above_valence_band_eV": null, "below_conduction_band_eV": null}], "formation_energy_with_fermi_level_at_valence_band_top_eV": {"+2": 2.75, "0": 2.84, "-2": null, "-4": 4.01}, "formation_energy_with_fermi_level_in_mid_gap_eV": 2.84, "growth_for_these_energies": {"favours_the_defect": "most", "chemical_potentials_from_elements_at_0_K_eV": {"Hf": -4.29}, "in_equilibrium_with": ["solid HfSe₂ from the Materials Project", "solid CuSe from our own calculations", "solid Sc₂Se₃ from the Materials Project"]}, "opposite_growth": {"chemical_potentials_from_elements_at_0_K_eV": {"Hf": -3.41}, "in_equilibrium_with": ["elemental Cu", "solid HfSe₂ from the Materials Project", "solid Sc₂Se₃ from the Materials Project"], "adds_to_formation_energy_eV": 0.87}}, "structure": {"cell": {"a": 7.692, "b": 7.707, "c": 10.906}, "sites": [["Cu", "4e", 0, 0.25, 0.6198], ["Sc", "4a", 0, 0, 0], ["Hf", "4c", 0.25, 0.25, 0.25], ["Se", "8h", 0, 0.0066, 0.2494], ["Se", "8i", 0.2443, 0.25, 0.0062]], "relaxed_in": "r²SCAN", "starting_structure": "a calculated one from the Alexandria database"}, "ground_state": {"method": "r²SCAN", "program": "our DFT code", "energy_above_hull_meV_per_atom": 0, "magnetic_order": "none"}, "notes_on_the_results": {"notes": ["Aligned by the mean electrostatic potential, HSE06's valence-band top lies 0.38 eV below r²SCAN's, and its conduction-band bottom 0.18 eV above r²SCAN's, whose gap is 0.02 eV with the supercell's settings. Since its bands meet or nearly do, r²SCAN's edges needn't be the same states as HSE06's, so whatever rests on them is rough. Unless it is said below, a deep level stays put while those edges move, so its depth changes by that edge's shift.", "At a charge of −4, its 6 nearest Se (at first 2.66 to 2.69 Å away) move about 0.1 Å outwards. At a charge of 0, one Se atom nearby moves 2.2 Å, into the empty site, and then has 4 Se at 2.67 to 2.71 Å. At a charge of +2, one Se atom nearby moves 3.0 Å, into the empty site, and then has 5 Se at 2.44 to 2.76 Å.", "At a charge of −2 or above, the vacancy's holes can bond the anions around it in many ways. So further starting structures brought those anions together, or moved one towards the empty site. The most promising new structures, if any, were also relaxed in r²SCAN, and count where it finds them clearly lower. A still lower one isn't ruled out. Not every starting structure settled in the search for a distortion that traps a hole at a charge of −4, so a lower state at a charge of −3 may have been missed.", "These further numbers aren't settled. By r²SCAN's own states, at +2, 0 and −4, (0/−4) lies 0.29 eV above the valence-band top. With a calculated band mass of 0.36 free-electron masses, a hydrogen-like model would bind the hole at a charge of −3 by roughly 0.14 eV.", "With the Fermi level at the conduction-band bottom, Sc on Hf's site and a distant vacancy of Sc together cost 0.9 eV less, so there this vacancy may turn into such a pair. A charge of −3 may be stable too, since there is only a bound on its energy. Whether a charge more positive than −2 is stable isn't known, since that turns on an energy that this method can't give.", "These numbers aren't settled, and are only for information. The charges that came out stable are +2, 0 and −4. With the Fermi level at the valence-band top, the formation energy came out at 3.79 eV or less at a charge of −2. A bound isn't a run's energy, but that of the next charge with a weakly bound carrier added. Counted from the valence-band top, the runs put the level (+2/0) at 0.04 eV and the level (0/−4) at 0.29 eV.", "The size correction reaches 2.0 eV, so the energy at a charge of −4 is less sure. At a charge of 0 and +2 it has in effect become Se on Hf's site beside a vacancy of Se. No barrier to that change was calculated, so a plain vacancy may persist, with other levels. With so narrow a gap in r²SCAN the bands are far from parabolic, so the band mass is rough, and so is a shallow level's depth. Only the nearest neighbours are listed, so longer bonds may be left out."]}, "run_times": {"this_property": ["Our DFT code, r²SCAN single point (14 atoms, 3×3×3 k-mesh): 18 s on 4 vCPUs (Intel Xeon).", "Our DFT code, HSE06 single point, 2 runs (14 atoms, 48 k-points): 1.9 to 3.6 min each on 16 vCPUs (Intel Xeon).", "Our DFT code, HSE06 single point with band energies (14 atoms, 48 k-points, bands at 4 k-points): 4.6 min on 16 vCPUs (Intel Xeon).", "Our DFT code, r²SCAN single point with band energies (14 atoms, 4×4×4 k-mesh, bands at 4 k-points): 27 s on 4 vCPUs (Intel Xeon).", "Our DFT code, r²SCAN DFPT permittivity and Born charges with their ground state (14 atoms, 3×3×3 k-mesh): 7.3 min on 16 vCPUs (Intel Xeon).", "Our DFT code, r²SCAN DFPT Γ-point phonons with their ground state (14 atoms, 3×3×3 k-mesh): 34 min on 16 vCPUs (Intel Xeon).", "pydefect, finite-size charge corrections, 23 runs: 2 to 3 s each on 4 vCPUs (AMD EPYC), summing to 55 s.", "Its runs, timed or not, include those on the perfect crystal, and any on an element, but not those behind its hull of competing phases."]}}